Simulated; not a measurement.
{"formula": "CaAu2In4", "space_group": "Cmmm", "property": "Bader charges", "method": {"name": "r²SCAN, with Bader's analysis of the density", "program": "our DFT code", "known_error": "In our tests on over 100 crystals, our DFT code's and VASP's mean charges of an element differed by 0.01 e in the median, and by about 0.3 e at most, in perchlorates, where our DFT code's match a calculation with all the electrons."}, "notes": ["A Bader charge is not an oxidation state: in a salt it's usually smaller, and in an alloy it also counts how the atoms share the space.", "Our own script averages the atoms' charges, and gives any maximum of the density on a bond between two like atoms of a non-metal or metalloid to those atoms.", "Electrons between the atoms, as in an electride, count as an atom's unless the density has a maximum there.", "The values leave out spin–orbit coupling."], "structure": {"cell": {"a": 4.452, "b": 17.736, "c": 4.284}, "sites": [["Ca", "2a", 0, 0, 0], ["Au", "4j", 0, 0.4248, 0.5], ["In", "4i", 0, 0.3153, 0], ["In", "4j", 0, 0.1724, 0.5]], "relaxed_in": "r²SCAN", "starting_structure": "a calculated one from the Alexandria database"}, "values": {"mean_charges_e": {"Ca": 1.5, "Au": -1.04, "In": 0.14}, "mean_basin_volumes_Å3": {"Ca": 15.7, "Au": 29.8, "In": 23.5}}, "ground_state": {"method": "r²SCAN", "program": "our DFT code", "energy_above_hull_meV_per_atom": 119, "magnetic_order": "none"}, "run_times": {"this_property": ["Our DFT code, r²SCAN single point with Bader charges (7 atoms, 512 k-points): 24 s on 4 vCPUs (Intel Xeon)."]}}